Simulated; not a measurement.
{"formula": "C5H9BCl3CuNO3", "space_group": "Cc", "property": "orbital make-up of the electronic states", "method": {"name": "r²SCAN+rVV10, with Löwdin's projections of the states", "program": "our DFT code", "known_error": "In our tests on 61 crystals, our DFT code and VASP agreed within 0.05 eV on a centre and 1 point on a share nine times in ten, but another choice of orbitals often changes a share by 10 to 60% of itself, and typically moves a centre by 0.1 eV, or by 0.3 for an early metal's d and 0.7 for a metal's p."}, "notes": ["Our DFT code projects the states on free atoms' orbitals, made orthogonal by Löwdin's method, and our own script averages over energy, so counts and shares are approximate.", "A shell's centre is the mean energy of the middle 80% of its filled states, over all its element's atoms, and its marks are the means around their 10% and 90% points. Its count includes its share of the bonds, so a formally empty shell has one too.", "Energies are from the valence-band top, and states are counted down to −12 eV. A shell may have gaps between its marks, so its centre is a mean and needn't be a level. Weight in a distant band can pull a mark far out, and the centre too.", "The shares of the highest filled and the lowest empty state are means over any states that are degenerate with them. Those within 0.3 eV can differ, since a flatter band nearby can outweigh that state.", "The rest of the states lies in shells that aren't named, such as most elements' outer s, or in no orbital, as between the atoms. Most metals' empty p shells aren't projected on, so their neighbours' counts and shares take in part of that weight.", "The remaining notes are on the crystal's structure and ground state.", "r²SCAN binds monovalent Cu in oxides too weakly against divalent Cu and the metal, by about 0.1 eV for each Cu atom in our test against measurement. So it makes Cu₂O unstable against CuO and Cu, though the real one is stable. r²SCAN binds monovalent Cu in halides too weakly against divalent Cu and the metal, by 0.3 to 0.5 eV for each Cu atom in our tests against measurement. So it makes the real CuCl, CuBr and CuI unstable, and halides with less Cu too stable.", "Without a U, the gap in r²SCAN+rVV10 of a compound with moments on an open d shell can be several times too narrow.", "r²SCAN+rVV10 can choose the wrong magnetic order, or give one to a crystal that really has none."], "caution": "Some of these results are doubtful; see the notes after them.", "structure": {"cell": {"a": 13.728, "b": 3.734, "c": 19.885, "beta": 97.37}, "sites": [["N", "4a", -0.0014, 0.0686, 0.0009], ["H", "4a", 0.0275, 0.4242, 0.2314], ["H", "4a", 0.04, 0.1109, 0.0471], ["H", "4a", 0.116, 0.1784, 0.4662], ["H", "4a", 0.1584, 0.3911, 0.8141], ["H", "4a", 0.2739, 0.2725, 0.4227], ["H", "4a", 0.3491, 0.4488, 0.8284], ["H", "4a", 0.3782, 0.1962, 0.536], ["H", "4a", 0.3959, 0.355, 0.7092], ["H", "4a", 0.3945, 0.3642, 0.1504], ["Cu", "4a", 0.2162, 0.4235, 0.6508], ["B", "4a", 0.0409, 0.3326, 0.3314], ["C", "4a", 0.0407, 0.0948, 0.4521], ["C", "4a", 0.3494, 0.3617, 0.4302], ["C", "4a", 0.3921, 0.4801, 0.8778], ["C", "4a", 0.405, 0.319, 0.4925], ["C", "4a", 0.4891, 0.3548, 0.8883], ["O", "4a", 0.1287, 0.4918, 0.3507], ["O", "4a", 0.3614, 0.4257, 0.665], ["O", "4a", 0.4924, 0.1746, 0.7673], ["Cl", "4a", 0.0498, 0.4215, 0.6322], ["Cl", "4a", 0.2216, 0.0547, 0.7425], ["Cl", "4a", 0.2281, 0.1977, 0.0626]], "relaxed_in": "r²SCAN+rVV10", "starting_structure": "a measured one from the Crystallography Open Database"}, "values": {"filled_shells": {"N 2p": {"electrons_per_atom": 3.5, "centre_eV": -7.58, "lower_mark_eV": -11.9, "upper_mark_eV": -3.2}, "H 1s": {"electrons_per_atom": 0.5, "centre_eV": -7.11, "lower_mark_eV": -10.6, "upper_mark_eV": -3.8}, "Cu 3d": {"electrons_per_atom": 9.3, "centre_eV": -1.95, "lower_mark_eV": -3.7, "upper_mark_eV": -0.5}, "B 2p": {"electrons_per_atom": 1.3, "centre_eV": -5.45, "lower_mark_eV": -9.3, "upper_mark_eV": -3.4}, "C 2p": {"electrons_per_atom": 2.8, "centre_eV": -5.54, "lower_mark_eV": -10.7, "upper_mark_eV": -2.1}, "O 2p": {"electrons_per_atom": 5.0, "centre_eV": -4.96, "lower_mark_eV": -8.7, "upper_mark_eV": -2.3}, "Cl 3p": {"electrons_per_atom": 5.6, "centre_eV": -1.87, "lower_mark_eV": -3.6, "upper_mark_eV": -0.6}}, "shares_within_0.3_eV_of_the_valence_band_top_percent": {"Cl 3p": 52, "Cu 3d": 41, "O 2p": 4, "C 2p": 1, "the rest": 2}, "shares_within_0.3_eV_of_the_conduction_band_bottom_percent": {"Cu 3d": 57, "Cl 3p": 33, "O 2p": 5, "H 1s": 1, "the rest": 4}, "shares_of_the_highest_filled_state_percent": {"Cl 3p": 53, "Cu 3d": 43, "O 2p": 2, "the rest": 2}, "shares_of_the_lowest_empty_state_percent": {"Cu 3d": 57, "Cl 3p": 33, "O 2p": 5, "C 2p": 1, "H 1s": 1, "the rest": 4}}, "ground_state": {"method": "r²SCAN+rVV10", "program": "our DFT code", "energy_above_hull_meV_per_atom": 155, "magnetic_order": "antiferromagnetic"}, "notes_on_the_results": {"notes": ["What a shell has below the lowest energy that is counted, as in the 2s bands of N, O and F, is left out, so its count can be short. That limit may run through a band here, so the marks and centres of N 2p, H 1s and C 2p may depend on it."]}, "run_times": {"this_property": ["Our DFT code, r²SCAN+rVV10 single point with density of states (92 atoms, 147 k-points, 1,125-point k-mesh for the density of states, spin-polarised): 76 min on 32 vCPUs (Intel Xeon)."]}}